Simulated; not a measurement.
{"material": "amorphous C₅₇B₃₅Si₈ at 2.946 g/cm³", "nominal_atomic_percent": {"B": 35.0, "C": 57.0, "Si": 8.0}, "how_its_cells_were_made": "Learned potentials (NEPs) cooled 6 melts of about 100 atoms (starting temperature 4200 to 4700 K) at 9.4 to 150 K/ps, at the stated density. Of several coolings of each, the amorphous one of lowest energy was annealed by the learned potential PET-MAD. The amorphous ones were 3 from NEP89 and 3 from the NEP fitted to PBEsol. VASP, in r²SCAN+rVV10 without spin, then relaxed each glass's atoms at 0 K. Springs hindered gas molecules from forming while it was hot. The density is an input. So fast a quench leaves far more dangling bonds than a real film has, and the composition may really crystallise or unmix.", "cell": "Number 6 of 6. One cell's values scatter about the glass's.", "atoms_in_the_cell": {"B": 36, "C": 58, "Si": 8}, "structure": {"method": "A learned potential's quench, last relaxed in r²SCAN+rVV10 by our DFT code.", "cubic_cell_side_angstrom": 9.04, "positions_angstrom": {"B": [[7.02, 4.05, 0.84], [1.35, 0.13, 3.94], [8.31, 4.14, 7.67], [4.54, 2.09, 7.14], [3.63, 0.95, 4.99], [1.62, 0.82, 7.98], [4.1, 4.99, 2.47], [8.69, 7.48, 1.62], [4.4, 5.51, 0.95], [6.0, 2.78, 7.9], [5.71, 6.97, 7.84], [7.72, 2.2, 4.58], [6.66, 0.86, 7.98], [6.59, 5.4, 8.02], [6.87, 1.03, 2.6], [7.96, 4.54, 4.81], [2.34, 3.24, 5.78], [2.05, 7.31, 0.05], [0.84, 6.35, 6.0], [0.76, 0.69, 2.05], [5.8, 5.33, 3.2], [1.86, 5.33, 3.99], [0.66, 7.4, 3.55], [7.22, 9.0, 4.87], [8.82, 4.09, 6.06], [4.4, 3.0, 8.82], [8.52, 4.22, 2.88], [8.69, 2.0, 0.84], [6.51, 7.86, 3.64], [5.03, 8.56, 6.0], [1.1, 2.27, 1.62], [2.69, 3.55, 8.97], [2.15, 5.26, 6.53], [6.14, 1.74, 6.59], [0.47, 5.31, 7.2], [2.86, 2.18, 7.79]], "C": [[0.4, 5.18, 0.79], [4.36, 7.38, 8.4], [6.95, 6.82, 8.67], [8.52, 8.43, 5.51], [1.52, 4.7, 1.76], [2.3, 8.93, 0.07], [8.78, 8.57, 7.02], [8.13, 0.58, 7.76], [7.66, 9.04, 3.3], [6.51, 1.42, 5.15], [5.8, 5.85, 6.69], [9.01, 8.68, 2.8], [2.61, 4.71, 5.17], [2.13, 0.53, 1.38], [5.54, 8.0, 1.43], [6.91, 3.95, 8.36], [3.38, 2.17, 6.15], [0.64, 0.38, 5.3], [6.14, 3.77, 3.16], [8.1, 4.95, 1.55], [7.17, 1.89, 1.34], [3.44, 5.33, 7.45], [6.58, 6.52, 5.62], [2.08, 6.84, 3.38], [4.67, 6.99, 0.73], [5.21, 8.33, 2.92], [6.97, 6.41, 3.35], [0.57, 6.77, 0.53], [4.65, 2.71, 1.41], [7.65, 6.05, 4.66], [4.1, 4.85, 5.07], [1.18, 9.03, 6.71], [3.83, 4.6, 8.76], [7.01, 7.31, 1.07], [3.11, 6.79, 7.9], [6.08, 3.2, 1.75], [6.2, 7.8, 5.36], [6.34, 1.2, 0.36], [0.0, 1.35, 8.52], [8.92, 7.01, 4.91], [3.11, 0.89, 2.28], [4.47, 5.69, 3.86], [2.63, 1.03, 3.66], [4.5, 1.23, 1.9], [5.18, 0.43, 0.83], [2.27, 3.42, 1.46], [0.17, 1.84, 5.05], [7.48, 3.49, 3.75], [5.26, 0.55, 7.13], [0.96, 4.4, 3.17], [3.66, 8.36, 5.39], [5.36, 0.84, 3.03], [7.6, 6.32, 2.03], [0.57, 4.48, 8.52], [5.12, 1.43, 4.39], [3.65, 3.48, 2.29], [4.54, 5.28, 6.39], [0.79, 2.91, 5.91]], "Si": [[0.98, 2.78, 7.84], [4.08, 0.11, 8.49], [1.32, 2.51, 3.62], [8.66, 7.01, 8.01], [2.6, 6.25, 1.7], [3.83, 7.43, 3.84], [2.39, 7.66, 6.43], [4.61, 3.19, 4.05]]}}, "density": {"method": "It's an input.", "g_per_cm3": 2.95}, "pressure": {"method": "The static pressure at that density, in r²SCAN+rVV10 by our DFT code.", "known_error": "It was within 1.5 GPa of VASP's in 19 films. It depends on the quench, and isn't a prediction of a deposited film's stress.", "caution": "Some of these results are doubtful; see the notes after them.", "gpa": 13.5, "notes_on_the_results": {"caution": ["At this density the quenched network is strongly compressed, so the values below aren't those of a film that is free of stress."]}}, "thermal_conductivity": {"method": "Calculated by the harmonic theory of Allen and Feldman, in r²SCAN+rVV10 without spin, by our plane-wave PAW DFT code. That relaxed the cell's atoms again at its volume, to 0.003 eV/Å, and found its force constants by perturbation theory, at 500 eV and the k-point (¼, ¼, ¼). They were interpolated to 4×4×4 wavevectors. The long-ranged forces of the Born charges are left out in this cell, where the filled and empty levels at that k-point, which may be a defect's, lie within 0.5 eV, and the levels there are smeared by 0.05 eV. A mode's diffusivity sums its couplings to the others by the heat flux, and we gave that sum's delta function a Gaussian's standard deviation of 2.4 meV, which is four spacings of the lower half of the modes. The modes have Bose–Einstein statistics, and the structure is frozen at every temperature. Anharmonicity, the long free paths of sound waves, any electrons' heat and a film's interfaces are left out.", "known_error": "It failed its check, and can read far too low. For 17 films of silicon nitride, silicon and carbon at room temperature, it gave a median 0.7 of the measured value, and 0.4 to 1.0 for eight in ten. It told them apart no better than one constant does. Hydrogenated silicon came out at a third of the measured value, and a bulk diamond-like carbon at under a tenth. Three carbon films read 0.8 to 1.5 at room temperature, and 0.4 to 0.9 at 100 K.", "cautions": ["Some of these results are doubtful; see the notes after them."], "at_300_k_w_per_m_k": 1.78, "along_x_y_and_z_at_300_k_w_per_m_k": [1.81, 1.64, 1.89], "by_temperature_w_per_m_k": {"100 K": 0.462, "150 K": 0.851, "200 K": 1.22, "250 K": 1.53, "300 K": 1.78, "400 K": 2.14, "500 K": 2.36, "600 K": 2.5}, "notes_on_the_results": {"cautions": ["In this cell, halving or doubling the Gaussian changes the value at 100 K by 25%."]}}, "run_times": ["r²SCAN+rVV10 relaxation, perturbation theory and Allen–Feldman sums in our DFT code (102 atoms): 315 s on 16 vCPUs (AMD EPYC)."]}